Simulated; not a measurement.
{"formula": "C10H22N4O10", "space_group": "C2", "property": "relaxed structure and formation energy", "method": {"name": "r²SCAN+rVV10", "program": "dft", "known_error": "On molecular and organic crystals with hydrogen in our tests, none with a Hubbard U, it put 14 formation energies 0.1 eV per atom below their measured enthalpies, and made volumes 5% too small, on average. Its competing phases and elements may have used any of our builds. Put on one zero, their energies agreed within 0.13 meV per atom in nine of ten, but about one magnetic run in fifty ended in another state."}, "notes": ["The hull is built from a list of measured and predicted phases of these elements, in the same method. Most of those were relaxed by a learned potential and then loosely by DFT, which in a few left the potential's cell as it was.", "The formation energy leaves out zero-point energy, which matters with so much hydrogen, and in our tests those of compounds rich in N–H bonds lay 0.06 to 0.19 eV per atom below their measured enthalpies.", "The cohesive energy is relative to free atoms, and not to free molecules.", "An organic compound can lie far above the hull and still keep, since its bonds change only over high barriers.", "The groups are judged by their atoms' distances, and leave out bonds to metals.", "A label such as C1 counts that element's sites, in the structure's order.", "The formation energy is relative to graphite, H₂ molecules, O₂ molecules and N₂ molecules.", "Our list of phases has no other structure of this formula, so none was compared.", "In a crystal of molecules, the gap in r²SCAN+rVV10 was typically 35 to 45% narrower than by G₀W₀ in our tests."], "values": {"formation_energy_eV_per_atom": -0.683, "energy_above_hull_meV_per_atom": 71, "cohesive_energy_eV_per_atom": 4.51, "band_gap_eV": 3.48, "gap_is_direct": false, "least_direct_gap_eV": 3.53, "density_g_per_cm3": 1.53, "volume_Å3_per_atom": 8.46, "magnetic_order": "none", "covalent_groups_of_non_metals_per_formula_unit": {"C10H2O8": 1, "NH4": 4, "H2O": 2}, "dimensions_of_bonding": 0, "is_polar": true, "nearest_neighbours_Å": {"H–O": 0.97, "H–N": 1.03, "C–H": 1.08, "C–O": 1.25, "C–C": 1.39}, "neighbours": {"C1 and C3": "3 C at 1.39 to 1.51 Å", "C2 and C5": "2 O at 1.25 to 1.27 Å (124° apart) and 1 C at 1.50 to 1.51 Å", "C4": "1 H at 1.08 Å and 2 C at 1.39 Å (C–C–C 122°)", "H1 and H2": "1 N at 1.04 Å, facing 1 O at 1.72 to 1.74 Å (N–H···O 177 to 178°)", "H3, H4, H6, H7, H8 and H11": "1 N at 1.03 to 1.04 Å, facing 1 O at 1.76 to 1.98 Å (N–H···O 149 to 177°)", "H5": "1 O at 0.97 Å, facing 1 O at 1.92 Å (O–H···O 149°)", "H9": "1 O at 0.98 Å, facing 1 O at 1.73 Å (O–H···O 157°)", "H10": "1 C at 1.08 Å", "O1, O2, O4 and O5": "1 C at 1.25 to 1.27 Å", "O3": "2 H at 0.97 and 0.98 Å (100° apart)", "N1 and N2": "4 H at 1.03 to 1.04 Å"}, "lowest_mixture_of_other_formulas": [{"formula": "(NH4)4(CO3)(HCO3)2·H2O", "space_group": "Fmm2", "share_of_atoms": 0.402, "formation_energy_eV_per_atom": -0.915, "structure_is_from": "the Materials Project"}, {"formula": "(NH4)2CO3·H2O", "space_group": "Pnma", "share_of_atoms": 0.37, "formation_energy_eV_per_atom": -0.855, "structure_is_from": "OQMD"}, {"formula": "C", "share_of_atoms": 0.163}, {"formula": "H2O", "space_group": "R-3", "share_of_atoms": 0.065, "formation_energy_eV_per_atom": -1.067, "structure_is_from": "the Materials Project"}], "energy_above_that_mixture_meV_per_atom": 71}, "measured": ["Measured at 130 K: a = 11.605 Å, b = 6.712 Å, c = 10.572 Å and β = 102.82° (Dutkiewicz et al., Acta Crystallographica E, 2007; COD 2215480). The relaxed volume is 3.0% smaller. In the measured cell, the relaxed fractional coordinates put every atom but H within 0.10 Å of its measured place, and every H within 0.25 Å. A measured place of H is often rough, above all where it was found with X-rays, which hardly see H and put it too near the atom that it is bonded to.", "Measured: volume 8.73 Å³/atom (130 K, diffraction)."], "structure": {"cell": {"a": 11.49, "b": 6.607, "c": 10.464, "beta": 101.44}, "sites": [["C", "4c", 0.008, 0.0008, 0.136], ["C", "4c", 0.0268, 0.0039, 0.2834], ["C", "4c", 0.1035, 1, 0.9481], ["C", "4c", 0.1095, 1.0006, 0.0824], ["C", "4c", 0.2171, 0.9916, 0.8978], ["H", "4c", 0.0174, 0.3788, 0.2351], ["H", "4c", 0.0287, 0.6345, 0.2376], ["H", "4c", 0.0689, 0.5177, 0.8828], ["H", "4c", 0.0785, 0.5018, 0.1213], ["H", "4c", 0.0746, 0.7046, 0.5969], ["H", "4c", 0.1202, 0.1909, 0.4942], ["H", "4c", 0.1795, 0.3777, 0.5957], ["H", "4c", 0.197, 0.1357, 0.6467], ["H", "4c", 0.1922, 0.7418, 0.6854], ["H", "4c", 0.1968, 0.9992, 0.1452], ["H", "4c", 0.2323, 0.7226, 0.4701], ["O", "4c", 0.0252, 0.1741, 0.3374], ["O", "4c", 0.0528, 0.8399, 0.3436], ["O", "4c", 0.1546, 0.6489, 0.6161], ["O", "4c", 0.1868, 0.5126, 0.0225], ["O", "4c", 0.2097, 0.9624, 0.7767], ["N", "4c", 0.0132, 0.5081, 0.1774], ["N", "4c", 0.1916, 0.231, 0.5673]], "relaxed_in": "r²SCAN+rVV10", "before_relaxation": {"source": "a measured one from the Crystallography Open Database", "space_group": "C2", "cell": {"a": 11.605, "b": 6.712, "c": 10.572, "beta": 102.82}, "sites": [["C", "4c", 0.0101, 0, 0.1352], ["C", "4c", 0.032, 0.0043, 0.2823], ["C", "4c", 0.1021, 0.9988, 0.9488], ["C", "4c", 0.1105, 0.9996, 0.0823], ["C", "4c", 0.2149, 0.9916, 0.8988], ["H", "4c", 0.019, 0.3936, 0.226], ["H", "4c", 0.031, 0.6236, 0.233], ["H", "4c", 0.056, 0.5156, 0.881], ["H", "4c", 0.08, 0.4986, 0.132], ["H", "4c", 0.0839, 0.7, 0.6195], ["H", "4c", 0.118, 0.2016, 0.495], ["H", "4c", 0.164, 0.3586, 0.591], ["H", "4c", 0.187, 0.1586, 0.638], ["H", "4c", 0.191, 0.7316, 0.6752], ["H", "4c", 0.1911, 0.9986, 0.1365], ["H", "4c", 0.234, 0.7326, 0.448], ["O", "4c", 0.0313, 0.1719, 0.3352], ["O", "4c", 0.0578, 0.8428, 0.3417], ["O", "4c", 0.1538, 0.6542, 0.6091], ["O", "4c", 0.1889, 0.5106, 0.0214], ["O", "4c", 0.2046, 0.9658, 0.7785], ["N", "4c", 0.017, 0.5071, 0.1776], ["N", "4c", 0.1868, 0.238, 0.5729]]}}, "notes_on_the_results": {"notes": ["DFT reaches this structure both by itself and after a learned potential has taken the relaxation's first steps. No distortion of lower symmetry was looked for, except any that an order of spins or orbitals brings, so the crystal may be unstable against one.", "The strongest bonds, judged by their lengths, form separate C₁₀H₂O₈, NH₄ and H₂O groups, and the shortest contact between those is H–O at 1.72 Å. Between atoms other than H it is O–O at 2.66 Å.", "No moments survive from a start with parallel spins.", "The band gap is indirect, from the zone-boundary point k = (0.5, 0.5, 0) to Γ. The least direct gap lies at a point near k = (0, 0.35, 0). Here k is in the reciprocal axes of the conventional cell."]}, "run_times": {"relaxation_and_ground_state": ["The learned potential PET-MAD, first guess at the structure, which DFT may not use (46 atoms): 18 s on 4 vCPUs (Intel Xeon).", "r²SCAN+rVV10 single point, 2 runs (46 atoms, spin-polarised): 11 s (24 k-points) and 16 s (30 k-points) on 16 vCPUs (AMD EPYC).", "r²SCAN+rVV10 relaxation, 4 runs (46 atoms): from 12 s (18 k-points, 5 steps) to 20 s (108 k-points, 2 steps) on 16 vCPUs (AMD EPYC), summing to 65 s.", "r²SCAN+rVV10 single point with band energies, 2 runs (46 atoms, 30 k-points): 13 s (bands at 29 k-points) and 21 s (bands at 79 k-points) on 16 vCPUs (AMD EPYC).", "Together these used 35 vCPU-minutes."]}}